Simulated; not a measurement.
{"property": "hyperfine couplings of a paramagnetic defect, as ESR and ENDOR would see them", "host": "orthorhombic Si₂N₂O", "formula": "Si2N2O", "defect": "C on a site of N next to a vacancy of N", "symbol": "C_N–v_N", "charge": 3, "spin_S": "1/2", "method": "Every coupling is calculated by DFT, and not measured, in the plane-wave PAW program VASP 6.6.1 (a patched build), with the tensors as in Szász, Hornos, Marsman and Gali (Phys. Rev. B 88, 075202). Each is under its method's name: the screened hybrid HSE06; DD-PBE0, an unscreened hybrid with a share of 1/ε∞ = 0.311 of exact exchange (with ε∞ from r²SCAN in our DFT code); the meta-GGA r²SCAN; or the GGA PBEsol. With less exact exchange a trapped carrier tends to spread further. The cell has 160 sites, on r²SCAN's lattice from our DFT code, with the Γ point alone, a cutoff of 400 eV and the PAW files C, N, O and Si_GW. The starting structure and the spin came from an earlier search over sites, shapes and spins, in r²SCAN and HSE06 in our DFT code. HSE06 relaxed it at that spin, aiming at forces under 0.05 eV/Å. Each method was then made self-consistent at that one structure and spin, from HSE06's orbitals. The contact term includes VASP's perturbative term for the core's polarisation at C, N and O, which VASP finds with a GGA's potential in every method. It leaves out the frozen core's polarisation at Si. The calculation is scalar-relativistic, with no spin–orbit coupling, and so has no g shift and no orbital term. It has no vibrations either. Nuclear spins, moments and abundances are from EasySpin's table, after Stone (IAEA INDC(NDS)-0658 and 0650).", "lab_check": "For nuclei other than transition-metal guests' own, the method passed its check against 73 measured couplings of 45 centres: HSE06's median error in a coupling's size was 7%, with 65 within 30%. DD-PBE0's was 7%, r²SCAN's 10% and PBEsol's 19%. HSE06's median error in 16 measured quadrupole couplings' sizes was 8%, and 58 of 71 centres had the point group of their source's model. Signs weren't checked, and many of the measured values were read from abstracts or from others' tables. Another 8 measured centres have no finished calculation.", "known_error": "In tests in HSE06 on a few centres, the largest coupling of the atom with the most spin changed by up to 7% in a cell twice as large (5 centres, in SiC, AlN, Si₃N₄ and HfO₂), by up to 3% with a higher cutoff and finer grids (9 centres), and by under 1% when relaxed further (10). In the first two of those tests, weaker couplings changed by up to 11% and 6%. All of those were at the Γ point. For five more centres in smaller cells of InGaZnO₄, In₂O₃ and ZnO, three of them at a mean-value point, the higher cutoff and finer grids changed none by over 4%. In narrower gaps the spin reaches further, and the errors are larger: for Se⁺ in Si, in PBEsol, 512 sites on a mesh changed the nearest Si's coupling by about 20%, and a weaker one by over a factor of two. Each PAW file was tested on a few small radicals or free ions, against all-electron X2C in PySCF in the same functional, with the coupling's operator by our own code. Each isotope below has VASP's error in a for the worst test with s-like spin, and for the worst with pure p or d spin, whose a comes from polarisation alone, where there was such a test. Those errors are percentages of the all-electron HSE06 value, and a positive one lies on the side away from zero. With p or d spin, much of r²SCAN's and PBEsol's difference from HSE06 in a is this error in the core's treatment, so b and the atoms' spins compare the functionals more fairly. The field gradients weren't tested in that way. Quadrupole couplings of B, Zn, Ga, Ge and In may be somewhat off. Searching 61 defects again, with three times the random moves, found a lower state at 7 of their 183 stable charges (4%).", "definitions": "Couplings are for H = S·A·I, with the state's whole spin S, and include the sign of the isotope's magnetic moment. The isotropic part a is the contact term. The axial part b is half of the dipolar principal value of largest size, so an axial tensor has a + 2b along its axis and a − b across it. At g = 2, 28.0 MHz splits a line by 1 mT. Vzz is the electric field gradient's principal value of largest size, and η is |Vxx − Vyy|/|Vzz|. In the methods other than HSE06, b and Vzz are from the principal values whose axes lie nearest to HSE06's. An atom's spin is the net spin, in electrons, of all the space that is nearer to it than to any other atom, so a vacancy's is shared among its neighbours. The parts by angular momentum are those within its PAW sphere, which misses much of a diffuse orbital and can take in some of a neighbour's. Places are in Å from the defect's middle. They and the axes are in the Cartesian frame of the primitive cell below. A small v is a vacancy.", "structure_in_HSE06": {"in_words": "One C lies on a 3-fold site of N, with 3 Si at 1.75 to 1.85 Å. A 3-fold site of N is empty, 2.75 Å from the C. Of the host's other atoms, these have drawn together: Si–Si from 2.94 to 2.44 Å, N–Si from 3.23 to 2.04 Å and Si–O from 3.34 to 1.90 Å.", "atoms_as_element_x_y_z_spin": ["C -0.03 -0.68 1.20 0.81", "Si -0.50 0.98 0.87 0.02", "Si 0.97 -1.99 0.46 0.01", "Si -0.34 -0.86 3.01 0.01", "Si 1.56 2.55 -2.40 0.00", "Si -0.47 -1.69 -2.41 0.00"]}, "spin_on_all_atoms_by_element": {"HSE06": {"C": 0.81, "N": 0.08, "O": 0.07, "Si": 0.04}, "DD-PBE0": {"C": 0.82, "N": 0.08, "O": 0.06, "Si": 0.04}, "r²SCAN": {"C": 0.79, "N": 0.1, "O": 0.07, "Si": 0.03}, "PBEsol": {"C": 0.73, "N": 0.14, "O": 0.09, "Si": 0.05}}, "isotopes": {"¹³C": {"I": "1/2", "γ/2π_MHz/T": 10.708, "natural_abundance_percent": 1.07, "tests_on_radicals": {"with s-like spin": {"all_electron_a_in_HSE06_MHz": 288, "VASP's_error_percent": {"HSE06": 1, "r²SCAN": 9, "PBEsol": 5}}, "with pure p spin": {"all_electron_a_in_HSE06_MHz": 83.2, "VASP's_error_percent": {"HSE06": 5, "r²SCAN": 40, "PBEsol": 19}}, "VASP's_error_in_b_in_HSE06_percent": 3}}, "²⁹Si": {"I": "1/2", "γ/2π_MHz/T": -8.465, "natural_abundance_percent": 4.6832, "tests_on_radicals": {"with s-like spin": {"all_electron_a_in_HSE06_MHz": -416, "VASP's_error_percent": {"HSE06": 1, "r²SCAN": -5, "PBEsol": 2}}, "with pure p spin": {"all_electron_a_in_HSE06_MHz": -145, "VASP's_error_percent": {"HSE06": 3, "r²SCAN": -15, "PBEsol": 8}}, "VASP's_error_in_b_in_HSE06_percent": -1}}, "¹⁷O": {"I": "5/2", "γ/2π_MHz/T": -5.774, "Q_barn": -0.0256, "natural_abundance_percent": 0.038, "tests_on_radicals": {"with s-like spin": {"all_electron_a_in_HSE06_MHz": -275, "VASP's_error_percent": {"HSE06": 3, "r²SCAN": 15, "PBEsol": 6}}, "with pure p spin": {"all_electron_a_in_HSE06_MHz": -58.8, "VASP's_error_percent": {"HSE06": 5, "r²SCAN": 69, "PBEsol": 19}}, "VASP's_error_in_b_in_HSE06_percent": 2}}, "¹⁴N": {"I": "1", "γ/2π_MHz/T": 3.078, "Q_barn": 0.02044, "natural_abundance_percent": 99.632, "tests_on_radicals": {"with s-like spin": {"all_electron_a_in_HSE06_MHz": 127, "VASP's_error_percent": {"HSE06": 2, "r²SCAN": 13, "PBEsol": 5}}, "with pure p spin": {"all_electron_a_in_HSE06_MHz": 26.2, "VASP's_error_percent": {"HSE06": 6, "r²SCAN": 67, "PBEsol": 22}}, "VASP's_error_in_b_in_HSE06_percent": 3}}}, "about_the_shells": "No symmetry was imposed on the runs. The approximate point group has those of the crystal's operations that keep the nearby atoms within 0.07 Å (0.2 Å in a flexible network, if its bonds match), and the main spins and their couplings within 15%, in HSE06 or on a mesh if one was run. Spins and tensors are averaged over it, since the supercell and its k-point often have less symmetry than the defect. Where they split like nuclei by more than that, the group found is too low. A shell is the nuclei of one element that lie about as far from the defect's middle and whose principal values match within about 5% of the largest, by symmetry or by chance. Its values are their mean, and its place, neighbours and axis are those of one of them. Only the defect's own atoms, those with the most spin and the most strongly coupled are given, and none that lies nearly as close to the defect's image in the next cell. The values are for one frozen structure, whose spin can be gathered on fewer atoms than ESR finds. A real centre that hops or tunnels between like distortions shows their average, and one on another of the host's sites may differ.", "approximate_point_group": "C1", "shells": [{"nucleus": "¹³C", "count": 1, "role": "the defect's own and the one with the most spin in HSE06", "place_Å": "-0.03 -0.68 1.20", "neighbours": "3 Si at 1.75 to 1.85 Å", "spin_on_each_atom": {"HSE06": 0.805, "DD-PBE0": 0.816, "r²SCAN": 0.793, "PBEsol": 0.726}, "spin_in_its_sphere_in_HSE06": {"s": 0.024, "p": 0.387}, "isotropic_a_MHz": {"HSE06": 74.4, "DD-PBE0": 77.4, "r²SCAN": 125, "PBEsol": 57.6}, "core's_part_of_a_in_HSE06_MHz": -78.9, "axial_b_MHz": {"HSE06": 68.7, "DD-PBE0": 69.2, "r²SCAN": 68.9, "PBEsol": 61.9}, "principal_values_in_HSE06_MHz": [212, 6.27, 5.13], "axis_of_b_in_HSE06": "0.87 0.43 0.24"}, {"nucleus": "²⁹Si", "count": 1, "place_Å": "-0.50 0.98 0.87", "from_the_nearest_atom_with_the_most_spin_Å": 1.75, "neighbours": "1 O at 1.56 Å, 1 N at 1.64 Å and 1 C at 1.75 Å", "spin_on_each_atom": {"HSE06": 0.018, "DD-PBE0": 0.018, "r²SCAN": 0.011, "PBEsol": 0.018}, "spin_in_its_sphere_in_HSE06": {"s": -0.006, "p": -0.004, "d": 0.013}, "isotropic_a_MHz": {"HSE06": 55.6, "DD-PBE0": 57.9, "r²SCAN": 57.5, "PBEsol": 45.4}, "axial_b_MHz": {"HSE06": -2.45, "DD-PBE0": -2.47, "r²SCAN": -2.51, "PBEsol": -2.33}, "principal_values_in_HSE06_MHz": [59.2, 56.9, 50.7], "axis_of_b_in_HSE06": "0.78 -0.28 0.55"}, {"nucleus": "²⁹Si", "count": 1, "place_Å": "0.97 -1.99 0.46", "from_the_nearest_atom_with_the_most_spin_Å": 1.81, "neighbours": "1 O at 1.61 Å, 2 N at 1.71 to 1.72 Å and 1 C at 1.81 Å", "spin_on_each_atom": {"HSE06": 0.009, "DD-PBE0": 0.009, "r²SCAN": 0.004, "PBEsol": 0.009}, "spin_in_its_sphere_in_HSE06": {"s": -0.003, "p": -0.006, "d": 0.005}, "isotropic_a_MHz": {"HSE06": 30.1, "DD-PBE0": 31.6, "r²SCAN": 32.1, "PBEsol": 23.4}, "axial_b_MHz": {"HSE06": -0.96, "DD-PBE0": -0.99, "r²SCAN": -0.97, "PBEsol": -0.79}, "principal_values_in_HSE06_MHz": [32.0, 30.2, 28.2]}, {"nucleus": "²⁹Si", "count": 1, "place_Å": "-0.34 -0.86 3.01", "from_the_nearest_atom_with_the_most_spin_Å": 1.85, "neighbours": "1 O at 1.62 Å, 2 N at 1.70 to 1.73 Å and 1 C at 1.85 Å", "spin_on_each_atom": {"HSE06": 0.01, "DD-PBE0": 0.01, "r²SCAN": 0.007, "PBEsol": 0.011}, "spin_in_its_sphere_in_HSE06": {"s": -0.003, "p": -0.006, "d": 0.007}, "isotropic_a_MHz": {"HSE06": 29.1, "DD-PBE0": 30.3, "r²SCAN": 29.3, "PBEsol": 23.9}, "axial_b_MHz": {"HSE06": -0.49, "DD-PBE0": -0.52, "r²SCAN": -0.43, "PBEsol": -0.38}, "principal_values_in_HSE06_MHz": [30.1, 29.2, 28.2]}, {"nucleus": "¹⁷O", "count": 1, "place_Å": "2.52 -1.60 0.70", "from_the_nearest_atom_with_the_most_spin_Å": 2.76, "neighbours": "2 Si at 1.61 to 1.64 Å", "spin_on_each_atom": {"HSE06": 0.022, "DD-PBE0": 0.021, "r²SCAN": 0.024, "PBEsol": 0.029}, "spin_in_its_sphere_in_HSE06": {"s": 0.002, "p": 0.016}, "isotropic_a_MHz": {"HSE06": -17.5, "DD-PBE0": -17.7, "r²SCAN": -18.9, "PBEsol": -15.9}, "core's_part_of_a_in_HSE06_MHz": 2.4, "axial_b_MHz": {"HSE06": -3.49, "DD-PBE0": -3.33, "r²SCAN": -4.05, "PBEsol": -4.49}, "principal_values_in_HSE06_MHz": [-24.5, -14.0, -14.0], "axis_of_b_in_HSE06": "-0.63 0.69 0.36", "quadrupole_coupling_eQVzz/h_MHz": {"HSE06": -5.3, "DD-PBE0": -5.34, "r²SCAN": -5.02, "PBEsol": -4.91}, "η_in_HSE06": 0.17}, {"nucleus": "¹⁷O", "count": 1, "place_Å": "-1.92 -1.17 3.20", "from_the_nearest_atom_with_the_most_spin_Å": 2.79, "neighbours": "2 Si at 1.62 to 1.63 Å", "spin_on_each_atom": {"HSE06": 0.025, "DD-PBE0": 0.024, "r²SCAN": 0.028, "PBEsol": 0.032}, "spin_in_its_sphere_in_HSE06": {"s": 0.001, "p": 0.02}, "isotropic_a_MHz": {"HSE06": -5.52, "DD-PBE0": -5.95, "r²SCAN": -6.36, "PBEsol": -3.49}, "core's_part_of_a_in_HSE06_MHz": 3.39, "axial_b_MHz": {"HSE06": -4.4, "DD-PBE0": -4.21, "r²SCAN": -4.96, "PBEsol": -5.35}, "principal_values_in_HSE06_MHz": [-14.3, -1.14, -1.11], "axis_of_b_in_HSE06": "-0.42 -0.14 0.90", "quadrupole_coupling_eQVzz/h_MHz": {"HSE06": -5.18, "DD-PBE0": -5.22, "r²SCAN": -4.92, "PBEsol": -4.83}, "η_in_HSE06": 0.15}, {"nucleus": "¹⁴N", "count": 1, "place_Å": "0.62 2.12 1.25", "from_the_nearest_atom_with_the_most_spin_Å": 2.88, "neighbours": "3 Si at 1.64 to 1.76 Å", "spin_on_each_atom": {"HSE06": 0.032, "DD-PBE0": 0.03, "r²SCAN": 0.036, "PBEsol": 0.042}, "spin_in_its_sphere_in_HSE06": {"s": 0.002, "p": 0.022}, "isotropic_a_MHz": {"HSE06": 6.24, "DD-PBE0": 6.32, "r²SCAN": 7.28, "PBEsol": 5.81}, "core's_part_of_a_in_HSE06_MHz": -1.61, "axial_b_MHz": {"HSE06": 1.87, "DD-PBE0": 1.79, "r²SCAN": 2.17, "PBEsol": 2.28}, "principal_values_in_HSE06_MHz": [9.97, 4.44, 4.3], "axis_of_b_in_HSE06": "-0.33 0.93 0.16", "quadrupole_coupling_eQVzz/h_MHz": {"HSE06": -2.12, "DD-PBE0": -2.15, "r²SCAN": -2.0, "PBEsol": -1.91}, "η_in_HSE06": 0.1}, {"nucleus": "²⁹Si", "count": 1, "place_Å": "-0.32 0.83 5.35", "from_the_nearest_atom_with_the_most_spin_Å": 4.43, "neighbours": "1 O at 1.61 Å and 3 N at 1.71 to 1.74 Å", "spin_on_each_atom": {"HSE06": 0.002, "DD-PBE0": 0.002, "r²SCAN": 0.002, "PBEsol": 0.003}, "spin_in_its_sphere_in_HSE06": {"s": 0.001, "p": 0.001}, "isotropic_a_MHz": {"HSE06": -4.93, "DD-PBE0": -4.87, "r²SCAN": -5.37, "PBEsol": -5.32}, "axial_b_MHz": {"HSE06": -0.64, "DD-PBE0": -0.63, "r²SCAN": -0.68, "PBEsol": -0.69}, "principal_values_in_HSE06_MHz": [-6.22, -4.33, -4.25], "axis_of_b_in_HSE06": "-0.12 0.04 0.99"}], "agreement_between_methods": {"about": "Each is against HSE06. The overlap is 1 − Σ|s − s′|/Σ(|s| + |s′|) over all atoms, and is 1 where their spins are the same. The counts and the mean are over the shells above that have a principal value of 5 MHz or more in HSE06, and the mean is of the changes' sizes, in the principal value whose axis lies nearest to that of HSE06's largest.", "DD-PBE0": {"overlap_of_the_atoms'_spins": 0.99, "shells_with_the_same_sign_of_a": "8 of 8", "same_strongest_shell": true, "mean_change_in_the_largest_principal_value_percent": 2}, "r²SCAN": {"overlap_of_the_atoms'_spins": 0.97, "shells_with_the_same_sign_of_a": "8 of 8", "same_strongest_shell": true, "mean_change_in_the_largest_principal_value_percent": 10}, "PBEsol": {"overlap_of_the_atoms'_spins": 0.92, "shells_with_the_same_sign_of_a": "8 of 8", "same_strongest_shell": true, "mean_change_in_the_largest_principal_value_percent": 11}}, "host_crystal": {"space_group": "Cmc2_1", "primitive_cell_Å": ["0.0000 0.0000 4.8559", "4.4423 2.7505 0.0000", "-4.4423 2.7505 0.0000"], "supercell_matrix": [[-2, 2, 1], [-2, -2, -1], [0, -2, 1]], "nearest_image_Å": 13.5}, "run_times": ["a rough start in PBEsol or PBEsol+U, an HSE06 relaxation, and the couplings in HSE06 and then in the three other methods, in VASP (159 atoms): 4,661 s on 16 vCPUs (AMD EPYC)."]}